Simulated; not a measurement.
{"formula": "Cs2CuPdCl6", "space_group": "I4/mmm", "property": "magnetic ground state among collinear orders", "method": {"name": "r²SCAN+rVV10", "program": "dft", "known_error": "On oxides and halides that come out as metals without a U in our tests, it told rightly whether a magnet has a net moment or is an antiferromagnet in 25 of 44, and gave moments to 32 of 38 that have no magnetic order. Its competing phases and elements may have used any of our builds. Put on one zero, their energies agreed within 0.13 meV per atom in nine of ten, but about one magnetic run in fifty ended in another state."}, "notes": ["The moments are spins alone, and a site's is that within a sphere whose radius is about 0.4 of its atom's shortest bond.", "A label such as Cl1 counts that element's sites, in the structure's order.", "r²SCAN binds monovalent Cu in halides too weakly against divalent Cu and the metal, by 0.3 to 0.5 eV for each Cu atom in our tests against measurement. So it makes the real CuCl, CuBr and CuI unstable, and halides with less Cu too stable.", "Without a U, r²SCAN+rVV10 can turn an insulating oxide or halide with moments into a metal.", "r²SCAN+rVV10 can give a metal moments that are too large, or that the real one lacks, and can choose the wrong order."], "caution": "Some of these results are doubtful; see the notes after them.", "values": {"magnetic_order": "ferromagnetic", "kind_of_order_is_decided_in_this_method": true, "net_moment_μB_per_formula_unit": 0.59, "magnetisation_T": 0.028, "site_moments_μB": {"Pd": 0.38, "Cl1": 0.04}, "spin_polarisation_at_fermi_level_percent": -31, "list_of_orders": [{"order": "parallel spins", "energy_meV_per_magnetic_atom": 0}, {"order": "spins opposed in half of the Pd–Pd pairs at 7.02 Å", "energy_meV_per_magnetic_atom": 0.7}, {"order": "spins opposed in all of the Pd–Pd pairs at 7.02 Å", "energy_meV_per_magnetic_atom": 3.2}, {"order": "no moments", "energy_meV_per_magnetic_atom": 30}]}, "structure": {"cell": {"a": 7.05, "c": 9.887}, "sites": [["Cs", "4d", 0, 0.5, 0.25], ["Cu", "2a", 0, 0, 0], ["Pd", "2b", 0, 0, 0.5], ["Cl", "4e", 0, 0, 0.2289], ["Cl", "8h", 0.2598, 0.2598, 0]], "relaxed_in": "r²SCAN+rVV10", "starting_structure": "a calculated one, made by putting other elements into a structure from the Materials Project or the Crystallography Open Database and relaxing it with the learned potential PET-OMat"}, "ground_state": {"method": "r²SCAN+rVV10", "program": "dft", "energy_above_hull_meV_per_atom": 8}, "notes_on_the_results": {"notes": ["By their coarse meshes of k-points, the list's energies can be several meV off.", "The polarisation is averaged over about 0.1 eV, and is negative since it favours the minority spin.", "This is the lowest state found from seven collinear starts. The list's distances and energies, per Pd, are from rougher runs with fewer k-points, on the structure relaxed from parallel spins. With the full k-points, and relaxed only where that promised a gain, the best other state lies 5.5 meV per Pd higher."]}}